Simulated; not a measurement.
{"formula": "SrCu5Ge2", "space_group": "Immm", "property": "orbital make-up of the electronic states", "method": {"name": "r²SCAN, with Löwdin's projections of the states", "program": "our DFT code", "known_error": "In our tests on 61 crystals, our DFT code and VASP agreed within 0.05 eV on a centre and 1 point on a share nine times in ten, but another choice of orbitals often changes a share by 10 to 60% of itself, and typically moves a centre by 0.1 eV, or by 0.3 for an early metal's d and 0.7 for a metal's p."}, "notes": ["Our DFT code projects the states on free atoms' orbitals, made orthogonal by Löwdin's method, and our own script averages over energy, so counts and shares are approximate.", "A shell's centre is the mean energy of the middle 80% of its filled states, over all its element's atoms, and its marks are the means around their 10% and 90% points. Its count includes its share of the bonds, so a formally empty shell has one too.", "Energies are from the Fermi level, and states are counted down to −12 eV, or −17 for Ge 4s and Ge 4p. A shell may have gaps between its marks, so its centre is a mean and needn't be a level. Weight in a distant band can pull a mark far out, and the centre too.", "Densities of states are of both spins, and are converged to about 5%, except beside narrow peaks and in dips. Those at the Fermi level are averaged over about 0.1 eV, so beside a steep edge they take in its tail.", "The rest of the states lies in shells that aren't named, such as most elements' outer s, or in no orbital, as between the atoms. Most metals' empty p shells aren't projected on, so their neighbours' counts and shares take in part of that weight.", "The empty d shell of Sr is projected on for the shares, and not for the counts.", "The d shell of Sr is wide enough to take in part of the neighbours' states, so its weight at the Fermi level can be too high."], "structure": {"cell": {"a": 4.046, "b": 6.761, "c": 9.437}, "sites": [["Sr", "2a", 0, 0, 0], ["Cu", "2d", 0.5, 0, 0.5], ["Cu", "8l", 0, 0.1769, 0.3592], ["Ge", "4j", 0.5, 0, 0.2518]], "relaxed_in": "r²SCAN", "starting_structure": "a calculated one from the Alexandria database"}, "values": {"filled_shells": {"Cu 3d": {"electrons_per_atom": 9.8, "centre_eV": -3.1, "lower_mark_eV": -4.2, "upper_mark_eV": -2.1}, "Ge 4s": {"electrons_per_atom": 1.6, "centre_eV": -8.85, "lower_mark_eV": -10.4, "upper_mark_eV": -2.9}, "Ge 4p": {"electrons_per_atom": 3.6, "centre_eV": -3.12, "lower_mark_eV": -5.7, "upper_mark_eV": -0.6}}, "states_at_the_fermi_level_per_eV_per_atom": 0.36, "mean_states_per_eV_per_atom_in_ranges_from_the_fermi_level": {"−1.5 to 0 eV": 0.49, "−0.3 to 0 eV": 0.36, "0 to 0.3 eV": 0.34, "0 to 1.5 eV": 0.29}, "shares_at_the_fermi_level_percent": {"Ge 4p": 39, "Cu 3d": 21, "Sr 4d": 15, "Ge 4s": 3, "the rest": 22}, "states_at_the_fermi_level_per_eV_per_atom_of_its_element": {"Sr 4d": 0.44, "Cu 3d": 0.12, "Ge 4s": 0.04, "Ge 4p": 0.56}}, "ground_state": {"method": "r²SCAN", "program": "our DFT code", "energy_above_hull_meV_per_atom": 109, "magnetic_order": "none"}, "notes_on_the_results": {"notes": ["Within 1.5 eV of the Fermi level the density of states, per eV and atom and averaged over about 0.1 eV, is highest (0.72) at −1.45 eV. Within 1.5 eV of the Fermi level it is lowest (0.22) at the upper end of that range."]}, "run_times": {"this_property": ["Our DFT code, r²SCAN single point with density of states, 2 runs (8 atoms, 10×10×10 k-mesh, 19×19×19 k-mesh for the density of states): 52 to 58 s each on 16 vCPUs (AMD EPYC).", "Of these, the runs added for the analysis of the shells (methods run: r²SCAN) used 14 vCPU-minutes.", "Of these, the runs added for the analysis of the Fermi level (methods run: r²SCAN) used 15 vCPU-minutes.", "A calculation may also rest on runs that weren't added for it."]}}